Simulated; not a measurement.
{"formula": "C10H11NO2S", "space_group": "P-1", "property": "relaxed structure and formation energy", "method": {"name": "r²SCAN+rVV10", "program": "dft", "known_error": "On molecular and organic crystals with hydrogen in our tests, none with a Hubbard U, it put 14 formation energies 0.1 eV per atom below their measured enthalpies, and made volumes 5% too small, on average. Its competing phases and elements may have used any of our builds. Put on one zero, their energies agreed within 0.13 meV per atom in nine of ten, but about one magnetic run in fifty ended in another state."}, "notes": ["The hull is built from a list of measured and predicted phases of these elements, in the same method. Most of those were relaxed by a learned potential and then loosely by DFT, which in a few left the potential's cell as it was.", "The formation energy leaves out zero-point energy, which matters with so much hydrogen.", "The cohesive energy is relative to free atoms, and not to free molecules.", "An organic compound can lie far above the hull and still keep, since its bonds change only over high barriers.", "The groups are judged by their atoms' distances, and leave out bonds to metals.", "A label such as C1 counts that element's sites, in the structure's order.", "The formation energy is relative to graphite, H₂ molecules, O₂ molecules, N₂ molecules and orthorhombic S₈.", "Our list of phases has no other structure of this formula, so none was compared.", "In a crystal of molecules, the gap in r²SCAN+rVV10 was typically 35 to 45% narrower than by G₀W₀ in our tests."], "structure": {"cell": {"a": 5.707, "b": 7.936, "c": 11.135, "alpha": 72.95, "beta": 86.91, "gamma": 77.58}, "sites": [["C", "2i", 0.0478, 0.4443, 0.3393], ["C", "2i", 0.0763, 0.2231, 0.9436], ["C", "2i", 0.078, 0.1568, 0.3002], ["C", "2i", 0.1402, 0.8581, 0.6395], ["C", "2i", 0.17, 0.3091, 0.2889], ["C", "2i", 0.1673, 0.574, 0.5984], ["C", "2i", 0.2629, 0.7247, 0.5876], ["C", "2i", 0.3259, 0.0208, 0.7851], ["C", "2i", 0.3808, 0.4087, 0.9085], ["C", "2i", 0.4166, 0.1809, 0.8015], ["H", "2i", -0.0177, 0.1594, 0.8926], ["H", "2i", 0.0422, 0.651, 0.0522], ["H", "2i", 0.1148, 0.1364, 0.0395], ["H", "2i", 0.1219, 0.5624, 0.3307], ["H", "2i", 0.1753, 0.0472, 0.2658], ["H", "2i", 0.2625, 0.47, 0.5581], ["H", "2i", 0.2597, 0.5386, 0.8682], ["H", "2i", 0.341, 0.3198, 0.243], ["H", "2i", 0.3907, 0.3804, 1.0102], ["H", "2i", 0.4297, 0.7398, 0.5387], ["H", "2i", 0.4411, 0.588, 0.1307], ["O", "2i", 0.3184, 0.8874, 0.8717], ["O", "2i", 0.4011, 0.7824, 0.2557], ["N", "2i", 0.2947, 0.2654, 0.8804], ["S", "2i", 0.257, 0.0525, 0.6259]], "relaxed_in": "r²SCAN+rVV10", "before_relaxation": {"source": "a measured one from the Crystallography Open Database", "space_group": "P-1", "cell": {"a": 5.892, "b": 7.95, "c": 11.332, "alpha": 73.33, "beta": 86.32, "gamma": 78.34}, "sites": [["C", "2i", 0.0391, 0.4393, 0.3438], ["C", "2i", 0.0745, 0.2252, 0.9366], ["C", "2i", 0.0764, 0.1538, 0.303], ["C", "2i", 0.136, 0.8649, 0.6402], ["C", "2i", 0.1629, 0.3076, 0.2945], ["C", "2i", 0.1709, 0.5824, 0.5971], ["C", "2i", 0.2606, 0.7347, 0.5887], ["C", "2i", 0.3267, 0.0206, 0.7837], ["C", "2i", 0.3749, 0.4093, 0.9073], ["C", "2i", 0.4155, 0.18, 0.803], ["H", "2i", 0.005, 0.16, 0.8935], ["H", "2i", 0.024, 0.661, 0.0686], ["H", "2i", 0.099, 0.157, 0.019], ["H", "2i", 0.101, 0.545, 0.3367], ["H", "2i", 0.156, 0.06, 0.2749], ["H", "2i", 0.257, 0.492, 0.5635], ["H", "2i", 0.277, 0.522, 0.871], ["H", "2i", 0.308, 0.317, 0.2554], ["H", "2i", 0.381, 0.384, 0.9966], ["H", "2i", 0.401, 0.748, 0.5503], ["H", "2i", 0.483, 0.589, 0.1198], ["O", "2i", 0.3257, 0.8845, 0.8646], ["O", "2i", 0.4038, 0.7851, 0.2498], ["N", "2i", 0.2924, 0.2655, 0.8783], ["S", "2i", 0.246, 0.0614, 0.6291]]}}, "values": {"formation_energy_eV_per_atom": -0.178, "energy_above_hull_meV_per_atom": 202, "cohesive_energy_eV_per_atom": 4.83, "band_gap_eV": 3.58, "gap_is_direct": false, "least_direct_gap_eV": 3.59, "density_g_per_cm3": 1.48, "volume_Å3_per_atom": 9.42, "magnetic_order": "none", "covalent_groups_of_non_metals_per_formula_unit": {"C10H11NO2S": 1}, "dimensions_of_bonding": 0, "is_polar": false, "nearest_neighbours_Å": {"C–H": 1.08, "C–O": 1.21, "C–N": 1.34, "C–C": 1.39, "C–S": 1.77}, "neighbours": {"C1, C3, C5, C6 and C7": "1 H at 1.08 to 1.09 Å and 2 C at 1.39 Å (C–C–C 119 to 121°)", "C2 and C9": "3 H at 1.09 Å and 1 N at 1.45 Å", "C4": "2 C at 1.39 Å (121° apart) and 1 S at 1.77 Å", "C8": "1 O at 1.21 Å, 1 C at 1.53 Å (O–C–C 122°) and 1 S at 1.77 Å", "C10": "1 O at 1.23 Å, 1 N at 1.34 Å (O–C–N 126°) and 1 C at 1.53 Å", "H1, H2, H3, H4, H5, H6, H7, H8, H9, H10 and H11": "1 C at 1.08 to 1.09 Å", "O1 and O2": "1 C at 1.21 to 1.23 Å", "N": "3 C (1 at 1.34 and 2 at 1.45 Å)", "S": "2 C at 1.77 Å (101° apart)"}, "lowest_mixture_of_other_formulas": [{"formula": "C", "share_of_atoms": 0.37}, {"formula": "H2O", "space_group": "R-3", "share_of_atoms": 0.24, "formation_energy_eV_per_atom": -1.067, "structure_is_from": "the Materials Project"}, {"formula": "(NH4)2S", "space_group": "Fm-3m", "share_of_atoms": 0.165, "formation_energy_eV_per_atom": -0.377, "structure_is_from": "OQMD"}, {"formula": "CH4", "space_group": "I-43m", "share_of_atoms": 0.15, "formation_energy_eV_per_atom": -0.258, "structure_is_from": "the Materials Project"}, {"formula": "(NH4)2S5", "space_group": "P2_1/c", "share_of_atoms": 0.075, "formation_energy_eV_per_atom": -0.3, "structure_is_from": "the Materials Project"}], "energy_above_that_mixture_meV_per_atom": 202}, "measured": ["Measured at 100 K: a = 5.892 Å, b = 7.950 Å, c = 11.332 Å, α = 73.33°, β = 86.32° and γ = 78.34° (Asani et al., Acta Crystallographica E, 2007; COD 2212755). The relaxed volume is 5.5% smaller. In the measured cell, the relaxed fractional coordinates put every atom but H within 0.10 Å of its measured place, and every H within 0.27 Å. A measured place of H is often rough, above all where it was found with X-rays, which hardly see H and put it too near the atom that it is bonded to."], "notes_on_the_results": {"notes": ["DFT reaches this structure both by itself and after a learned potential has taken the relaxation's first steps. No distortion of lower symmetry was looked for, except any that an order of spins or orbitals brings, so the crystal may be unstable against one.", "Its volume ends 5% smaller than in the measured structure from which it began. The calculation leaves out thermal and zero-point expansion.", "The strongest bonds, judged by their lengths, form separate C₁₀H₁₁O₂NS groups, and the shortest contact between those is H–O at 2.25 Å. Between atoms other than H it is C–O at 3.06 Å.", "No moments survive from a start with parallel spins.", "The band gap is indirect, from a point near k = (0.42, 0.27, −0.32) to a point near k = (0.12, −0.1, 0.25). The least direct gap lies at a point near k = (0.38, 0.41, 0.49). Here k is in the reciprocal axes of the conventional cell."]}, "run_times": {"relaxation_and_ground_state": ["The learned potential PET-MAD, first guess at the structure, which DFT may not use (50 atoms): 32 s on 4 vCPUs (AMD EPYC).", "r²SCAN+rVV10 single point, 2 runs (50 atoms, 24 k-points, spin-polarised): 13 s each on 16 vCPUs.", "r²SCAN+rVV10 relaxation, 4 runs (50 atoms): from 7 s (24 k-points, 2 steps) to 35 s (24 k-points, 14 steps) on 16 vCPUs (AMD EPYC), summing to 96 s.", "r²SCAN+rVV10 single point with band energies, 3 runs (50 atoms, 24 k-points): from 7 s (bands at 15 k-points) to 20 s (bands at 111 k-points) on 16 vCPUs (AMD EPYC), summing to 43 s.", "Together these used 46 vCPU-minutes."]}}